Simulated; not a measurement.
{"title": "The residual resistivity of amorphous Ru45Si30N25", "composition, at.%": {"Ru": 45.0, "Si": 30.0, "N": 25.0}, "series": ["The residual resistivity of amorphous Ru–Si–N with Ru:Si about 3:2", "The residual resistivity of amorphous Ru–Si–N with about 25 at.% N"], "method": "The Kubo–Greenwood formula, summed by our own script on the levels and velocities of plane-wave PAW DFT in VASP 6.6.1, in r²SCAN, PBEsol and LDA, all on structures that PBEsol relaxed at 520 eV on 2×2×2 k-points. Each method has one self-consistent run on each cell, on 8 other inequivalent k-points, at 400 eV, with a Gaussian smearing of 0.1 eV and the PBE PAW datasets N, Si and Ru. The runs have no spin, and no moments were tried. A periodic cell conducts perfectly by itself, so each one's conductivity, as a mean over directions, was summed with an added scattering rate η of 0.1 to 0.5 eV (a Lorentzian's half width), and fitted to 1/(ρ + aη) + cη. The result is the cells' mean ρ, and the extrapolation is our own. The atoms are at rest, so it leaves out phonons, as well as grain boundaries, surfaces, spin–orbit coupling and localisation beyond the cell.", "structures found by": "Three glasses of 140 atoms in a cube were quenched on the learned potential PET-MAD-XS, which has no spin, with every mass set to 40 u. Each random packing was held at 4200 K for 4 ps, cooled to 1260 K at a fixed volume, in 20 ps, and then further at zero pressure. The learned potential PET-MAD relaxed its atoms, and PBEsol then relaxed those and its volume. That is a far faster quench than any real one, and a deposited film may be less dense, differently ordered, partly crystalline or of several phases.", "our tests": "We haven't tested the size of the glass's cell, or the speed of its quench.", "lab check": "This method missed its lab check on glasses. r²SCAN (or PBEsol, for one with moments) was off by a factor of 1.5 on average, where our limit for passing is 1.35, against the measured resistivities of 14 amorphous alloys of transition metals with Si, Al or N. It was too low for 12 of them, and sevenfold too low for the richest in Si. It also put two of Ti with Si in the wrong order, among three pairs that differ only in composition. All were of two elements, only one had N, and none had Cu, Ru, Rh, Ir, B, C, O or two transition metals.", "doubts": ["Some of these results are doubtful; see the notes after them."], "results": {"r²SCAN": {"the residual resistivity, in µΩ·cm": 322, "the same from each cell alone, µΩ·cm": [323, 341, 301], "the same from η of 0.2 to 0.6 eV, µΩ·cm": 313, "states at the Fermi level, per eV and atom": 0.45}, "PBEsol": {"the residual resistivity, in µΩ·cm": 299, "the same from each cell alone, µΩ·cm": [299, 315, 283], "the same from η of 0.2 to 0.6 eV, µΩ·cm": 291, "states at the Fermi level, per eV and atom": 0.5}, "LDA": {"the residual resistivity, in µΩ·cm": 296, "the same from each cell alone, µΩ·cm": [296, 313, 281], "the same from η of 0.2 to 0.6 eV, µΩ·cm": 288, "states at the Fermi level, per eV and atom": 0.5}}, "the methods' range, as % of their mean": 9, "each element's rough share of the states at the Fermi level within the atoms' spheres, in r²SCAN, %": {"Ru": 93, "Si": 3, "N": 5}, "the relaxed cells, in PBEsol": {"density, g/cm³": 7.68, "shortest and typical distance from an atom of the first element to the nearest of the second, Å": {"N–N": [2.38, 2.69], "N–Si": [1.68, 1.76], "N–Ru": [1.84, 2.04], "Si–Si": [2.44, 2.76], "Si–Ru": [2.25, 2.36], "Ru–Ru": [2.46, 2.64]}}, "the first cell": {"vectors, Å": [[12.094, 0.0, 0.0], [0.0, 12.094, 0.0], [0.0, 0.0, 12.094]], "atoms, Å": [["N", 2.21, 0.78, 3.43], ["N", 11.45, 6.55, 1.62], ["N", 1.69, 8.05, 1.38], ["N", 11.89, 2.3, 2.84], ["N", 9.71, 6.66, 7.62], ["N", 8.05, 7.03, 1.45], ["N", 5.16, 7.93, 3.19], ["N", 0.39, 8.17, 6.15], ["N", 0.61, 1.0, 6.68], ["N", 7.55, 1.09, 7.52], ["N", 0.5, 7.73, 11.15], ["N", 8.62, 8.34, 5.6], ["N", 8.26, 10.97, 4.9], ["N", 11.4, 0.23, 10.49], ["N", 11.79, 5.95, 4.7], ["N", 9.37, 10.02, 9.06], ["N", 1.82, 10.66, 4.62], ["N", 5.41, 8.09, 8.89], ["N", 11.38, 9.33, 0.92], ["N", 0.01, 8.66, 3.53], ["N", 0.06, 11.35, 2.67], ["N", 5.48, 7.86, 6.07], ["N", 11.15, 10.92, 5.18], ["N", 7.67, 2.38, 2.86], ["N", 2.9, 11.85, 8.32], ["N", 2.1, 9.12, 8.55], ["N", 6.97, 10.05, 2.41], ["N", 9.7, 10.3, 2.74], ["N", 1.76, 4.81, 2.97], ["N", 9.65, 0.89, 3.73], ["N", 11.68, 7.79, 8.49], ["N", 10.02, 0.17, 7.21], ["N", 8.46, 3.97, 4.84], ["N", 2.21, 7.01, 4.65], ["N", 0.3, 10.6, 7.75], ["Si", 0.71, 0.85, 2.6], ["Si", 6.75, 10.52, 4.06], ["Si", 8.36, 1.49, 10.91], ["Si", 0.02, 8.13, 1.9], ["Si", 2.81, 3.56, 9.17], ["Si", 1.67, 10.79, 8.94], ["Si", 10.46, 5.16, 2.19], ["Si", 9.7, 1.86, 7.35], ["Si", 10.3, 1.74, 2.29], ["Si", 5.11, 2.35, 10.81], ["Si", 9.24, 7.53, 11.19], ["Si", 8.03, 9.85, 6.28], ["Si", 1.44, 4.08, 11.31], ["Si", 5.95, 5.71, 10.97], ["Si", 3.71, 5.46, 7.43], ["Si", 5.27, 4.83, 3.72], ["Si", 4.27, 9.27, 0.22], ["Si", 8.9, 7.35, 4.13], ["Si", 11.56, 11.69, 6.71], ["Si", 9.78, 11.3, 4.14], ["Si", 0.53, 7.47, 4.61], ["Si", 0.37, 6.81, 9.64], ["Si", 5.95, 11.05, 8.15], ["Si", 4.59, 5.91, 0.9], ["Si", 0.22, 10.3, 4.07], ["Si", 7.19, 4.56, 7.83], ["Si", 5.3, 1.87, 5.34], ["Si", 4.66, 2.41, 7.76], ["Si", 10.83, 10.87, 1.55], ["Si", 3.32, 10.27, 5.41], ["Si", 0.17, 9.44, 11.5], ["Si", 11.43, 3.99, 6.09], ["Si", 1.85, 6.91, 12.07], ["Si", 2.29, 0.36, 0.65], ["Si", 8.18, 1.57, 4.35], ["Si", 8.58, 11.38, 11.99], ["Si", 2.7, 3.11, 6.0], ["Si", 5.16, 0.19, 1.87], ["Si", 0.6, 8.92, 7.66], ["Si", 9.62, 4.98, 10.26], ["Si", 8.2, 7.15, 6.87], ["Si", 2.84, 11.15, 3.13], ["Ru", 8.44, 8.75, 2.25], ["Ru", 3.61, 7.64, 2.02], ["Ru", 4.86, 11.94, 4.18], ["Ru", 2.32, 1.61, 7.99], ["Ru", 7.85, 4.36, 3.01], ["Ru", 4.31, 11.69, 11.69], ["Ru", 5.18, 4.43, 9.06], ["Ru", 0.77, 5.0, 1.26], ["Ru", 2.89, 5.15, 4.58], ["Ru", 2.06, 0.79, 5.4], ["Ru", 10.39, 0.72, 0.09], ["Ru", 11.5, 6.4, 6.74], ["Ru", 3.93, 7.94, 4.87], ["Ru", 8.55, 2.77, 1.09], ["Ru", 7.1, 8.88, 8.29], ["Ru", 10.75, 3.64, 12.08], ["Ru", 6.65, 11.89, 10.41], ["Ru", 5.44, 9.49, 10.32], ["Ru", 7.77, 6.22, 9.53], ["Ru", 7.01, 7.61, 11.98], ["Ru", 0.78, 2.25, 0.78], ["Ru", 5.07, 4.09, 6.08], ["Ru", 7.85, 2.79, 6.35], ["Ru", 11.12, 6.2, 11.66], ["Ru", 6.8, 2.16, 8.92], ["Ru", 6.23, 4.18, 0.91], ["Ru", 9.91, 5.29, 4.52], ["Ru", 4.03, 7.21, 11.11], ["Ru", 1.35, 4.49, 7.36], ["Ru", 7.36, 5.43, 5.42], ["Ru", 8.63, 5.35, 0.6], ["Ru", 5.55, 9.86, 6.06], ["Ru", 6.64, 8.03, 4.52], ["Ru", 2.33, 10.1, 1.09], ["Ru", 4.45, 0.54, 9.3], ["Ru", 2.07, 6.81, 6.64], ["Ru", 4.18, 0.04, 6.8], ["Ru", 6.51, 10.47, 0.56], ["Ru", 10.5, 10.68, 10.41], ["Ru", 2.47, 5.81, 9.57], ["Ru", 0.04, 1.99, 10.38], ["Ru", 3.84, 4.23, 11.43], ["Ru", 4.82, 9.78, 2.52], ["Ru", 9.77, 2.79, 9.59], ["Ru", 3.38, 2.31, 3.81], ["Ru", 11.87, 2.45, 7.87], ["Ru", 5.71, 2.59, 2.85], ["Ru", 8.02, 9.58, 10.53], ["Ru", 3.84, 2.12, 1.02], ["Ru", 0.97, 11.57, 10.99], ["Ru", 6.9, 0.18, 5.96], ["Ru", 9.71, 8.14, 9.02], ["Ru", 3.58, 7.92, 8.64], ["Ru", 8.41, 11.38, 8.08], ["Ru", 3.33, 4.3, 2.04], ["Ru", 7.41, 3.76, 10.81], ["Ru", 11.95, 4.48, 9.54], ["Ru", 5.88, 6.62, 7.54], ["Ru", 0.19, 4.1, 3.87], ["Ru", 6.35, 6.57, 2.33], ["Ru", 2.58, 1.83, 10.81], ["Ru", 9.68, 4.63, 7.7], ["Ru", 6.44, 1.44, 0.39]]}, "notes_on_the_results": {"doubts": ["Above about 300 µΩ·cm, localisation and the functionals' too small gaps matter, so the true value may be far higher.", "Its elements have begun to part, on the scale of the whole cell, so the value may depend on the cell's size.", "Its Si atoms have on average 1.4 N within 2.2 Å. So fast a quench keeps much of the melt's chemical order, and a real film may have more such bonds, and another resistivity.", "A relaxation stopped early, with forces of up to 0.16 eV/Å and pressures of up to 0.0 GPa."]}, "run_times": ["melting and quenching, on the learned potential PET-MAD-XS, 3 runs (140 atoms): 1,052 to 1,667 s each on 4 vCPUs (AMD EPYC, Intel Xeon).", "relaxations with the learned potential PET-MAD, and not DFT, 3 runs (140 atoms): 36 to 38 s each on 4 vCPUs (AMD EPYC, Intel Xeon).", "PBEsol relaxation, in VASP, 9 runs (140 atoms): 573 to 3,209 s each on 32 vCPUs (AMD EPYC).", "r²SCAN single point with optical matrix elements, in VASP, 3 runs (140 atoms): 748 to 1,154 s each on 32 vCPUs (AMD EPYC).", "PBEsol single point with optical matrix elements, in VASP, 3 runs (140 atoms): 408 to 1,292 s each on 32 vCPUs (AMD EPYC, Intel Xeon).", "LDA single point with optical matrix elements, in VASP, 3 runs (140 atoms): 472 to 938 s each on 32 vCPUs (AMD EPYC, Intel Xeon)."]}